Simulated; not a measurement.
{"formula": "Y2Sc2BCl5", "space_group": "C2/m", "property": "orbital make-up of the electronic states", "method": {"name": "r²SCAN, with Löwdin's projections of the states", "program": "our DFT code", "known_error": "In our tests on 61 crystals, our DFT code and VASP agreed within 0.05 eV on a centre and 1 point on a share nine times in ten, but another choice of orbitals often changes a share by 10 to 60% of itself, and typically moves a centre by 0.1 eV, or by 0.3 for an early metal's d and 0.7 for a metal's p."}, "notes": ["Our DFT code projects the states on free atoms' orbitals, made orthogonal by Löwdin's method, and our own script averages over energy, so counts and shares are approximate.", "A shell's centre is the mean energy of the middle 80% of its filled states, over all its element's atoms, and its marks are the means around their 10% and 90% points. Its count includes its share of the bonds, so a formally empty shell has one too.", "Energies are from the Fermi level, and states are counted down to −17 eV. A shell may have gaps between its marks, so its centre is a mean and needn't be a level. Weight in a distant band can pull a mark far out, and the centre too.", "Densities of states are of both spins, and are converged to about 5%, except beside narrow peaks and in dips. Those at the Fermi level are averaged over about 0.1 eV, so beside a steep edge they take in its tail.", "The rest of the states lies in shells that aren't named, such as most elements' outer s, or in no orbital, as between the atoms. Most metals' empty p shells aren't projected on, so their neighbours' counts and shares take in part of that weight.", "The d shells of Y and Sc are wide enough to take in part of the neighbours' states, so their weight in the filled states and at the Fermi level can be too high."], "values": {"filled_shells": {"Y 4d": {"electrons_per_atom": 1.9, "centre_eV": -2.93, "lower_mark_eV": -6.8, "upper_mark_eV": -0.2}, "Sc 3d": {"electrons_per_atom": 1.7, "centre_eV": -2.79, "lower_mark_eV": -6.8, "upper_mark_eV": -0.2}, "B 2p": {"electrons_per_atom": 2.7, "centre_eV": -1.72, "lower_mark_eV": -2.2, "upper_mark_eV": -1.2}, "Cl 3p": {"electrons_per_atom": 5.4, "centre_eV": -6.26, "lower_mark_eV": -7.4, "upper_mark_eV": -5.5}}, "states_at_the_fermi_level_per_eV_per_atom": 0.37, "mean_states_per_eV_per_atom_in_ranges_from_the_fermi_level": {"−1.5 to 0 eV": 0.23, "−0.3 to 0 eV": 0.43, "0 to 0.3 eV": 0.35, "0 to 1.5 eV": 0.34}, "shares_at_the_fermi_level_percent": {"Sc 3d": 52, "Y 4d": 39, "Cl 3p": 4, "B 2p": 2, "the rest": 3}, "states_at_the_fermi_level_per_eV_per_atom_of_its_element": {"Y 4d": 0.72, "Sc 3d": 0.95, "B 2p": 0.061, "Cl 3p": 0.03}}, "structure": {"cell": {"a": 16.41, "b": 3.709, "c": 7.834, "beta": 103.59}, "sites": [["Y", "4i", 0.5005, 0, 0.2193], ["Sc", "4i", 0.1454, 0, 0.0756], ["B", "2a", 0, 0, 0], ["Cl", "2c", 0, 0, 0.5], ["Cl", "4i", 0.3254, 0, 0.145], ["Cl", "4i", 0.3277, 0, 0.6855]], "relaxed_in": "r²SCAN", "starting_structure": "a calculated one from the Open Quantum Materials Database"}, "ground_state": {"method": "r²SCAN", "program": "our DFT code", "energy_above_hull_meV_per_atom": 21, "magnetic_order": "none"}, "notes_on_the_results": {"notes": ["Within 1.5 eV of the Fermi level the density of states, per eV and atom and averaged over about 0.1 eV, is highest (0.58) at the upper end of that range. Within 1.5 eV of the Fermi level it is lowest (0.009) at −0.70 eV."]}, "run_times": {"this_property": ["Our DFT code, r²SCAN single point with density of states (10 atoms, 500 k-points, 2,916-point k-mesh for the density of states): 54 s on 16 vCPUs (Intel Xeon)."]}}